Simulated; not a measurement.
{"formula": "SrCa2As2", "space_group": "P-3m1", "property": "lattice thermal conductivity", "of": {"temperature_K": 600}, "method": {"name": "the phonons' Boltzmann equation with three-phonon, four-phonon and isotope scattering, and wave-like tunnelling between branches, on forces from r²SCAN+rVV10", "program": "The DFT code, phono3py 4.13 and FourPhonon 1.3, with our own scripts for the force constants", "known_error": "In our test of r²SCAN near 300 K on 44 crystals that are bonded in three dimensions, it lay typically 13% above single crystals' measured values and 50% above polycrystals', and one in ten was off by a factor of 2."}, "notes": ["The crystal is taken as perfectly ordered, and any mixing of its elements on one kind of site, as in a solid solution, would usually lower the conductivity, and greatly if their masses differ widely.", "The conductivity is a mean over directions, for the perfect lattice as it is at 0 K, whether or not that survives to this temperature.", "The force constants were fitted to the forces in 114 randomly displaced supercells, with Born charges found by perturbation theory with r²SCAN.", "The strongest bonds set the cubic forces' share, which says little of a loosely held atom.", "The carriers' medians are weighted by the heat that each mode carries, and that of the free path needn't be the product of the other two. These medians follow whichever modes still carry the heat, so more scattering can raise them.", "Branches are counted from the lowest at each wavevector.", "The phonons' mesh has 2,475 wavevectors, and a listed mode's share of the heat is that of all its equivalent wavevectors together. The modes nearest Γ also stand for the longer waves that the mesh misses, so their shares, and those of the lowest frequencies, depend on the mesh.", "Tunnelling between branches is in the conductivity, and is left out of the shares of the heat and of the medians.", "The grains' walls are taken to scatter every phonon. The values by axis within one grain have the bulk crystal's tunnelling.", "Wavevectors q are in the reciprocal axes of the conventional cell.", "The remaining notes are on the crystal's structure and ground state.", "The gap in r²SCAN+rVV10 is typically 20 to 30% too narrow, by our tests."], "values": {"conductivity_W_per_m_K": 1.8, "conductivity_by_axis_W_per_m_K": {"a": 1.7, "b": 1.7, "c": 1.9}, "isotopically_pure_conductivity_W_per_m_K": 1.8, "conductivity_in_100_nm_grains_W_per_m_K": 1.4, "conductivity_by_axis_within_one_100_nm_grain_W_per_m_K": {"a": 1.4, "b": 1.4, "c": 1.5}, "frequency_below_which_heat_is_carried_in_100_nm_grains_cm-1": {"50%": 65, "90%": 123}, "percent_of_heat_by_the_lowest_three_branches_in_100_nm_grains": 72, "lattice_thermal_diffusivity_mm2_per_s": 1.3, "isochoric_heat_capacity_MJ_per_m3_K": 1.36, "heat_carriers": {"median_free_path_nm": 12, "median_speed_km_per_s": 2.5, "median_lifetime_ps": 4.3, "percent_of_heat_capacity_that_carries_half_the_heat": 1.7}, "frequency_below_which_heat_is_carried_cm-1": {"50%": 57, "90%": 115}, "percent_of_heat_by_frequency_cm-1": {"0 to 20": 14, "20 to 40": 17, "40 to 60": 23, "60 to 80": 21, "80 to 100": 11, "100 to 120": 5, "120 to 140": 3, "140 to 160": 1, "over 160": 4}, "percent_of_heat_by_branch": {"1": 22, "2": 30, "3": 25, "4": 6, "5": 5, "6": 2, "7 to 15": 10}, "modes_that_carry_the_most_heat": [{"branch": 2, "at": "q = (1/15, 0, 1/11)", "equivalent_wavevectors": 6, "frequency_cm-1": 20, "speed_km_per_s": 3.0, "lifetime_ps": 73, "percent_of_heat": 4.2}, {"branch": 1, "at": "q = (1/15, 0, 1/11)", "equivalent_wavevectors": 6, "frequency_cm-1": 16, "speed_km_per_s": 2.8, "lifetime_ps": 63, "percent_of_heat": 3.2}, {"branch": 3, "at": "q = (1/15, 0, 0)", "equivalent_wavevectors": 6, "frequency_cm-1": 25, "speed_km_per_s": 4.6, "lifetime_ps": 14, "percent_of_heat": 2.5}, {"branch": 3, "at": "q = (0, 1/15, 1/11)", "equivalent_wavevectors": 6, "frequency_cm-1": 33, "speed_km_per_s": 4.9, "lifetime_ps": 16, "percent_of_heat": 2.4}, {"branch": 3, "at": "q = (0, 0, 1/11)", "equivalent_wavevectors": 2, "frequency_cm-1": 15, "speed_km_per_s": 3.7, "lifetime_ps": 57, "percent_of_heat": 1.5}, {"branch": 1, "at": "q = (1/15, 0, 0)", "equivalent_wavevectors": 6, "frequency_cm-1": 13, "speed_km_per_s": 2.5, "lifetime_ps": 30, "percent_of_heat": 1.5}, {"branch": 2, "at": "q = (1/15, 0, 0)", "equivalent_wavevectors": 6, "frequency_cm-1": 17, "speed_km_per_s": 3.1, "lifetime_ps": 18, "percent_of_heat": 1.4}, {"branch": 3, "at": "q = (1/15, 1/15, 1/11)", "equivalent_wavevectors": 12, "frequency_cm-1": 47, "speed_km_per_s": 4.5, "lifetime_ps": 6.0, "percent_of_heat": 1.3}], "heat_capacity_weighted_anharmonic_linewidth_percent_of_frequency": 3.4, "cubic_forces_at_classical_thermal_displacements_percent_of_harmonic": 26, "four_phonon_percent_of_heat_carrying_phonons_scattering": 15, "tunnelling_percent_of_conductivity": 7}, "structure": {"cell": {"a": 4.798, "c": 7.574}, "sites": [["Sr", "1a", 0, 0, 0], ["Ca", "2d", "1/3", "2/3", 0.3532], ["As", "2d", "1/3", "2/3", 0.7575]], "relaxed_in": "r²SCAN+rVV10", "starting_structure": "a calculated one from the Alexandria database"}, "ground_state": {"method": "r²SCAN+rVV10", "program": "dft", "energy_above_hull_meV_per_atom": 0, "magnetic_order": "none"}, "notes_on_the_results": {"notes": ["The conductivity would be 19% higher without four-phonon scattering, and 1% lower in the relaxation-time approximation.", "Our own correction for the longest sound waves, which phono3py's mesh samples poorly, gives 7% of the conductivity.", "Tunnelling isn't calculated again for the mean values without four-phonon scattering, with one isotope of each element and in grains, but is held at 0.12 W/(m K).", "By the fitted force constants, the lowest optical mode at Γ is 100 cm⁻¹, moving the atoms mostly perpendicular to c, with 77% of its kinetic energy on As and 23% on Ca; and the lowest mode of the waves that double the cell, at A, is 60 cm⁻¹, moving the atoms mostly perpendicular to c, with 56% of its kinetic energy on Sr, 33% on As and 10% on Ca.", "A separate calculation of its harmonic spectrum, by frozen waves, found no imaginary mode at its own wavevectors."]}, "run_times": {"this_property": ["Drawing of randomly displaced supercells: 1 s on 4 vCPUs (Intel Xeon).", "r²SCAN+rVV10 single point, 66 runs: from 7 s (25 atoms, 12 k-points) to 21 s (30 atoms, 18 k-points) on 16 vCPUs (AMD EPYC), summing to 13 min.", "r²SCAN+rVV10 single point, 52 runs: from 14 s (20 atoms, 2×2×2 k-mesh) to 27 s (25 atoms, 8 k-points) on 4 vCPUs (AMD EPYC), summing to 17 min.", "r²SCAN DFPT permittivity and Born charges with their ground state (5 atoms, 144 k-points, further k-points of its own for the field's response): 34 s on 4 vCPUs (AMD EPYC).", "phono3py and FourPhonon, phonon Boltzmann transport with three-phonon scattering and randomly sampled four-phonon processes, after a fit of force constants to given forces (5 atoms, 2,475 three-phonon q-points): 2.7 min on 16 vCPUs (Intel Xeon).", "Together these used 5.4 vCPU-hours."]}}